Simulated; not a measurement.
{"formula": "Sc3MgPt2", "space_group": "Pmc2_1", "property": "electric field gradients and quadrupole couplings", "method": {"name": "r²SCAN", "program": "dft", "known_error": "These runs use's own PAW data, which differ from the ground state's."}, "notes": ["The gradients are for atoms at rest. Vzz is the tensor's principal value of largest size. A coupling is the size of eQVzz/h, for the isotope's tabulated quadrupole moment Q (Stone, IAEA, INDC(NDS)-0833, 2021). A site's number counts its element's sites in the structure's order.", "Spin–orbit coupling is left out, which can move the gradients at and beside Pt. In our tests it moved some heavy elements' by next to nothing, and Bi's in Bi₂Se₃ by over half."], "caution": "Some of these results are doubtful; see the notes after them.", "values": {"sites": {"Sc1": {"Vzz_1e21_V_per_m2": -2.15, "asymmetry": 0.41, "isotope": "45Sc", "quadrupole_coupling_size_MHz": 11.5, "highest_NQR_line_MHz": 2.41}, "Sc2": {"Vzz_1e21_V_per_m2": -1.95, "asymmetry": 0.02, "isotope": "45Sc", "quadrupole_coupling_size_MHz": 10.4, "highest_NQR_line_MHz": 2.23}, "Sc3": {"Vzz_1e21_V_per_m2": 1.71, "asymmetry": 0.19, "isotope": "45Sc", "quadrupole_coupling_size_MHz": 9.09, "highest_NQR_line_MHz": 1.94}, "Mg": {"Vzz_1e21_V_per_m2": -0.31, "asymmetry": 0.72, "isotope": "25Mg", "quadrupole_coupling_size_MHz": 1.47, "highest_NQR_line_MHz": 0.407}, "Pt1": {"Vzz_1e21_V_per_m2": -9.08, "asymmetry": 0.25, "Vzz_axis": "at 58° to its shortest bond (to Sc)"}, "Pt2": {"Vzz_1e21_V_per_m2": 27.5, "asymmetry": 0.68, "Vzz_axis": "at 28° to its shortest bond (to Sc)"}}}, "structure": {"cell": {"a": 4.419, "b": 8.146, "c": 6.674}, "sites": [["Sc", "2a", 0, 0.0751, 0], ["Sc", "2a", 0, 0.3269, 0.3621], ["Sc", "2b", 0.5, 0.1824, 0.6706], ["Mg", "2b", 0.5, 0.4232, 0.0432], ["Pt", "2a", 0, 0.3492, 0.7657], ["Pt", "2b", 0.5, 0.1336, 0.2755]], "relaxed_in": "r²SCAN", "starting_structure": "a calculated one from the Alexandria database"}, "ground_state": {"method": "r²SCAN", "program": "dft", "energy_above_hull_meV_per_atom": 17, "magnetic_order": "none"}, "notes_on_the_results": {"notes": ["By Löwdin's projections in the DFT code, Pt1's d orbitals hold 9.10 electrons, and dxy + dx²−y² − (dxz + dyz)/2 − dz² is 0.00, with z along the axis of Vzz; Pt2's d orbitals hold 9.06 electrons, and dxy + dx²−y² − (dxz + dyz)/2 − dz² is +0.02, with z along the axis of Vzz. These counts move charge from anions to cations, so they compare only between sites with like neighbours, and to about 0.03 electron. A positive imbalance makes Vzz more positive, but uneven p orbitals, which aren't counted, often outweigh it.", "The gradient at Pt1 and Pt2 is what is left of large parts that cancel.", "At Sc1, Sc2, Sc3 and Mg, a coarser mesh of k-points may change the gradient by up to a quarter, or by 0.04 × 10²¹ V/m² where it is small.", "We haven't compared a gradient at Pt1 and Pt2 with measurement, so the known error doesn't cover it."]}, "run_times": {"this_property": ["r²SCAN single point with electric field gradients (12 atoms, 792 k-points): 2.5 min on 4 vCPUs (Intel Xeon).", "r²SCAN single point with electric field gradients on a coarser k-mesh as a check (12 atoms, 360 k-points): 66 s on 4 vCPUs (Intel Xeon).", "r²SCAN single point (12 atoms, 360 k-points): 69 s on 4 vCPUs (AMD EPYC).", "Together these used 19 vCPU-minutes."]}}